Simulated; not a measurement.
{"defect": "a vacancy of O", "place": "9.4 Å from the electrode's outer plane at interface 1, in the monoclinic HfO₂", "stack": "monoclinic HfO₂(010) between Mo(110) electrodes with 5.6 more O per nm²", "series": ["A vacancy of O (4-fold in the interior), in a stack of monoclinic HfO₂(010) between Mo(110) electrodes with 5.6 more O per nm², by its depth"], "model": "The clean cell has 255 atoms and an area of 107 Å², with sides of 10.6 and 10.2 Å. It repeats the electrode and the oxide with no vacuum, so it's a shorted capacitor with two interfaces, whose outer planes of metal are 21.5 Å apart. The electrode is 5 atomic planes of bcc Mo(110). It's strained by +2.5% and −1.0% in the plane, to fit the oxide, which has r²SCAN's lattice. The oxide has 6 O atoms beyond its formula for each interface. From interface 1 to 2, its planes of 8 cations have 14, 16, 16, 16, 16, 16, 16 and 14 O atoms before, between and after them. The learned potential PET-MAD annealed its faces from 2200 K, with springs that kept the electrode whole and the layers from mixing. r²SCAN took the lowest of 3 such stacks, tried 14 local disturbances on it (none of the last round lowered it by over 0.06 eV), and relaxed its atoms and period. It is one model, and a real interface has many structures.", "method": "Plane-wave PAW DFT, with waves that fade out about a cutoff of 510 eV and end at 561, a shifted 2×2×1 k-mesh and 0.2 eV of Gaussian smearing, extrapolated to none. The meta-GGA r²SCAN and the screened hybrid HSE06 each relaxed all the atoms, and the meta-GGA LAK is a single point on r²SCAN's structures. Each functional's last run had a search for lower electronic states, and a free spin unless a note says otherwise. A hybrid gives the oxide the widest gap of these, and is the least suited to the metal. The learned potential PET-MAD relaxed 11 starts at this site. r²SCAN relaxed 1 of the resulting forms and the unrelaxed site, and then the lowest with its ions moved as for a higher and a lower charge. HSE06 began from r²SCAN's lowest, from any near rival of another charge, from the unrelaxed site, and with those moves if a level lay near the Fermi level. Before r²SCAN's lowest form was chosen, another learned potential relaxed 64 distortions of the best so far, which gave no new form to try. The lattice is the clean stack's. Every formation energy includes r²SCAN's step to a 4×4×1 mesh, which is −0.00 eV. The oxide's band edges are its bulk's in the same functional, lined up by the potential at its inner atoms. The cell is neutral, so any charge on the defect comes from the electrodes, whose Fermi level sets it. Every value is for this cell's 9.4 × 10¹³ defects per cm², with no correction to a lone defect. Inside the oxide that density favours smaller charges, lowers a positive defect's levels and raises a negative one's. No value has vibrations or temperature.", "known_errors": "Against 10 measured barriers for electrons, in stacks with stoichiometric interfaces, HSE06 was 1.34 eV off on average (42% of their size), mostly too low. That failed our check, as it did no better between like cases than predicting no change. Against 8 measured barriers for electrons, in stacks with oxidised interfaces, HSE06 was 0.80 eV off on average (25% of their size), mostly too low. That failed our check, as it did no better between like cases than predicting no change. A defect's shift of the barrier had the measured sign in 9 of 9 cases in HSE06, as a median over sites, though 7 of those medians were under 0.1 eV. No formation energy or size of a shift was checked. Where this model's barriers differ from a real gate's, a defect inside the oxide can take another charge there, and its energy differs by about its charge times that. In r²SCAN, doubling the cell's area (at one k-point) lowered the formation energies of charged defects inside the oxide by 0.07 to 0.21 eV in HfO₂ (four cases, averaging 3.5% of their mean size) and by 0.4 to 0.5 eV in SiO₂ (three, 23%). It moved two in amorphous Al₂O₃ by −0.1 and +0.7 eV, the second of which had rebuilt the small cell's glass, and two at an interface by up to 0.06 eV. A harder search, from other random starts, agreed within 0.02 eV in 22 of 23 sampled cases, and lowered one O vacancy in a glass by 1.4 eV (23%). Both used only PET-MAD. Further starts from another learned potential lowered 5 of 50 cases by over 0.1 eV, by a median of 0.4 eV (19%) and up to 4.8, and the method says whether this case had those. No search annealed, so a lower form can still be missed, above all in a glass.", "conventions": "A formation energy exchanges atoms with O₂ molecules. Edges and peaks count from the Fermi level, and the near atoms' places from the defect, with z rising through the oxide from interface 1 to 2. The barrier runs from the Fermi level to the oxide's conduction edge, and HSE06's is for its own relaxed stack. The bands' shift fades towards a far electrode because the two are shorted. A peak is one in the density of Kohn–Sham states on the oxide's atoms near the defect, between −5 and +2.8 eV, and isn't a charge transition level. An orbital of both spins that lay wholly on those atoms would count as two states. The defect's charge state counts from the clean site, and is inferred from the count of electrons, the spin and the electrode's gain of Bader electrons, where those agree. Other charge states are given if they were found within 0.7 eV in r²SCAN, or 0.35 in HSE06. The electrode's gain is a tenth to four fifths of the charge, since the oxide's polarisation offsets part of it, and its outer layer can take part. The energy of moving this site's O atom elsewhere is the vacancy's formation energy plus that of the O in its new place, in a separate cell with r²SCAN's structure, so the two don't interact. A negative scavenging energy means that the electrode's interior would take it. An O that is added at the interface often takes another's site and pushes that one along it or into the oxide, so its energy depends on this model's structure.", "the_site_in_the_clean_stack_in_r²SCAN": [{"atom": "O147", "bonds_angstrom": ["Hf 2.14", "Hf 2.16", "Hf 2.23", "Hf 2.26"], "bader_charge": -1.39}], "formation_energy_eV": {"HSE06": 6.48, "LAK": 6.69, "r²SCAN": 6.76}, "inferred_charge_state": {"HSE06": "0", "LAK": "0", "r²SCAN": "0"}, "scavenging_energies_eV": {"between the electrode's inner atoms": {"HSE06": 5.97, "LAK": 6.02, "r²SCAN": 5.91}}, "moving_its_O_to_the_nearer_interface_eV": {"HSE06": 2.79, "LAK": 2.87, "r²SCAN": 2.86}, "electron_barrier_of_the_clean_interface_eV": {"HSE06": 1.67, "LAK": 1.47, "r²SCAN": 1.32}, "agreement_of_the_functionals": {"formation_energy": "the same sign in all, with a spread of 0.28 eV, or 4% of its mean size"}, "relaxed_structure": {"HSE06": {"bonds_angstrom": {"Hf134": {"O118": 2.05, "O142": 2.06, "O120": 2.13, "O130": 2.16, "O125": 2.18, "O150": 2.23}, "Hf156": {"O140": 2.04, "O164": 2.08, "O153": 2.12, "O168": 2.16, "O150": 2.21, "O173": 2.27}, "Hf163": {"O179": 2.04, "O155": 2.05, "O151": 2.12, "O166": 2.13, "O173": 2.15, "O169": 2.25}, "Hf137": {"O153": 2.03, "O129": 2.05, "O125": 2.11, "O151": 2.14, "O141": 2.15, "O121": 2.27}}, "distances_across_the_vacancy_angstrom": {"Hf156–Hf137": {"now": 3.4, "clean": 3.43}, "Hf163–Hf137": {"now": 3.44, "clean": 3.44}, "Hf134–Hf156": {"now": 3.42, "clean": 3.45}, "Hf156–Hf163": {"now": 3.45, "clean": 3.46}, "Hf134–Hf137": {"now": 3.54, "clean": 3.56}, "Hf134–Hf163": {"now": 4.02, "clean": 4.02}}, "largest_move_of_a_host_atom_angstrom": {"within 5 Å": 0.06, "beyond": 0.02}, "near_atoms_angstrom": {"Hf156": [-1.22, 1.38, 1.09], "Hf134": [-1.28, -0.85, -1.5], "Hf163": [1.36, -0.86, 1.54], "Hf137": [1.42, 1.4, -1.05], "O153": [0.52, 2.41, 0.46], "O125": [0.15, 0.49, -2.47], "O151": [2.6, 0.0, 0.05], "O150": [-2.62, 0.0, 0.07], "O173": [0.14, 0.51, 2.67], "O155": [1.33, -2.58, 0.42], "O142": [-1.3, -2.6, -0.4], "O166": [-0.38, -1.91, 2.2], "O140": [-2.14, 2.45, -0.39], "O118": [-0.37, -1.92, -2.99], "O120": [-2.49, 0.53, -2.58], "O168": [-2.51, 0.52, 2.59], "O131": [2.3, -1.94, -2.2], "O169": [2.8, 0.53, 2.58], "O121": [2.81, 0.52, -2.62], "O164": [-1.19, 3.12, 2.23], "O141": [3.18, 2.44, -0.39], "O129": [1.41, 3.16, -2.11], "O130": [-3.01, -1.93, -2.21], "O179": [2.28, -1.91, 3.03]}}, "r²SCAN": {"bonds_angstrom": {"Hf134": {"O118": 2.04, "O142": 2.06, "O120": 2.14, "O130": 2.16, "O125": 2.18, "O150": 2.22}, "Hf156": {"O140": 2.03, "O164": 2.08, "O153": 2.12, "O168": 2.15, "O150": 2.21, "O173": 2.25}, "Hf163": {"O179": 2.03, "O155": 2.05, "O151": 2.12, "O166": 2.14, "O173": 2.15, "O169": 2.25}, "Hf137": {"O153": 2.03, "O129": 2.05, "O125": 2.1, "O151": 2.14, "O141": 2.15, "O121": 2.26}}, "distances_across_the_vacancy_angstrom": {"Hf156–Hf137": {"now": 3.39, "clean": 3.42}, "Hf163–Hf137": {"now": 3.43, "clean": 3.43}, "Hf134–Hf156": {"now": 3.4, "clean": 3.44}, "Hf156–Hf163": {"now": 3.44, "clean": 3.45}, "Hf134–Hf137": {"now": 3.54, "clean": 3.56}, "Hf134–Hf163": {"now": 4.01, "clean": 4.01}}, "largest_move_of_a_host_atom_angstrom": {"within 5 Å": 0.06, "beyond": 0.02}}}, "other_minima_without_the_electronic_search": {"HSE06": [{"eV_higher": 0.45, "spin_in_the_oxide_muB": 0.9}]}, "electrons": {"HSE06": {"oxide_edges_nearest_the_defect_in_the_clean_stack_eV": {"valence": -4.06, "conduction": 1.62}, "those_edges_as_the_layer_of_defects_shifts_them_eV": {"valence": -4.06, "conduction": 1.62}, "peaks_that_it_adds_in_that_gap": [{"eV": -1.08, "state": "filled", "states_on_the_near_atoms": 1.8, "mostly_on": ["Hf156", "Hf134", "Hf137", "Hf163"]}], "bader_electrons_gained_by_the_electrode": 0.01, "bader_charges": {"Hf134": 2.53, "Hf156": 2.06, "Hf163": 2.61, "Hf137": 2.58}, "their_changes_from_the_clean_stack": {"Hf134": -0.25, "Hf156": -0.71, "Hf163": -0.16, "Hf137": -0.19}, "spin_on_the_near_atoms_muB": 0.0, "shift_of_the_oxide's_bands_eV_by_distance_from_that_interface": {"4 Å": 0.0, "7 Å": 0.0, "11 Å": 0.0, "15 Å": 0.01, "17 Å": 0.0}}, "LAK": {"oxide_edges_nearest_the_defect_in_the_clean_stack_eV": {"valence": -3.38, "conduction": 1.42}, "those_edges_as_the_layer_of_defects_shifts_them_eV": {"valence": -3.38, "conduction": 1.42}, "peaks_that_it_adds_in_that_gap": [{"eV": -0.88, "state": "filled", "states_on_the_near_atoms": 1.8, "mostly_on": ["Hf156", "Hf134", "Hf137", "Hf163"]}], "bader_electrons_gained_by_the_electrode": 0.0, "bader_charges": {"Hf134": 2.53, "Hf156": 2.02, "Hf163": 2.62, "Hf137": 2.6}, "their_changes_from_the_clean_stack": {"Hf134": -0.25, "Hf156": -0.76, "Hf163": -0.15, "Hf137": -0.18}, "spin_on_the_near_atoms_muB": 0.0, "shift_of_the_oxide's_bands_eV_by_distance_from_that_interface": {"4 Å": 0.0, "7 Å": 0.0, "11 Å": 0.0, "15 Å": 0.01, "17 Å": 0.0}}, "r²SCAN": {"oxide_edges_nearest_the_defect_in_the_clean_stack_eV": {"valence": -3.31, "conduction": 1.27}, "those_edges_as_the_layer_of_defects_shifts_them_eV": {"valence": -3.31, "conduction": 1.27}, "peaks_that_it_adds_in_that_gap": [{"eV": -0.77, "state": "filled", "states_on_the_near_atoms": 1.8, "mostly_on": ["Hf156", "Hf134", "Hf137", "Hf163"]}], "bader_electrons_gained_by_the_electrode": 0.0, "bader_charges": {"Hf134": 2.47, "Hf156": 2.06, "Hf163": 2.56, "Hf137": 2.52}, "their_changes_from_the_clean_stack": {"Hf134": -0.26, "Hf156": -0.67, "Hf163": -0.17, "Hf137": -0.2}, "spin_on_the_near_atoms_muB": 0.0, "shift_of_the_oxide's_bands_eV_by_distance_from_that_interface": {"4 Å": 0.0, "7 Å": 0.0, "11 Å": 0.0, "15 Å": 0.01, "17 Å": 0.0}}}, "run_times": ["search of the defect's forms with the learned potential PET-MAD, 3 runs (254 to 256 atoms): 110 to 417 s each on 16 vCPUs (AMD EPYC, Intel Xeon).", "relaxation with r²SCAN, 16 runs (255 to 256 atoms): 154 to 708 s each on 16 vCPUs (AMD EPYC, Intel Xeon).", "single point with r²SCAN, 8 runs (254 to 256 atoms): 266 to 1,322 s each on 32 vCPUs (AMD EPYC, Intel Xeon).", "relaxation with r²SCAN, 4 runs (254 atoms): 508 to 1,629 s each on 32 vCPUs (AMD EPYC, Intel Xeon).", "relaxations with a learned potential, and not DFT, 3 runs (254 to 256 atoms): 5 to 14 s each on one shared H100.", "single point with HSE06, 2 runs (254 to 255 atoms): 234 to 253 s each on one H100.", "relaxation with HSE06 (255 atoms): 40 s on one H200.", "single point with HSE06, 3 runs (255 to 256 atoms): 215 to 344 s each on one H200.", "relaxation with HSE06, 3 runs (254 atoms): 51 to 220 s each on one H100.", "single point with LAK, 4 runs (254 to 256 atoms): 1,069 to 1,658 s each on 32 vCPUs (AMD EPYC).", "survey of an interstitial's places with the learned potential PET-MAD, 2 runs (256 atoms): 97 to 114 s each on 16 vCPUs (Intel Xeon).", "single point with PBEsol, 3 runs (255 to 256 atoms): 464 to 659 s each on 32 vCPUs (AMD EPYC)."]}